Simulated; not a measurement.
{"material": "amorphous Si₄₂C₄₁H₁₇ at 1.916 g/cm³", "nominal_atomic_percent": {"C": 41.0, "H": 17.0, "Si": 42.0}, "how_its_cells_were_made": "Learned potentials (NEPs) cooled 6 melts of about 117 atoms (starting temperature 3200 to 3600 K) at 7 to 120 K/ps, at the stated density. Of several coolings of each, the amorphous one of lowest energy was annealed by the learned potential PET-MAD. The amorphous ones were 6 from the NEP fitted to PBEsol. VASP, in r²SCAN+rVV10 without spin, then relaxed each glass's atoms at 0 K. Springs hindered gas molecules from forming while it was hot. The density is an input. So fast a quench leaves far more dangling bonds than a real film has, and the composition may really crystallise or unmix.", "cell": "Number 2 of 6. One cell's values scatter about the glass's.", "atoms_in_the_cell": {"C": 48, "H": 20, "Si": 49}, "structure": {"method": "A learned potential's quench, last relaxed in r²SCAN+rVV10 by our DFT code.", "cubic_cell_side_angstrom": 11.958, "positions_angstrom": {"C": [[8.77, 7.21, 0.37], [5.69, 6.96, 10.72], [5.88, 3.33, 2.69], [2.95, 8.43, 0.2], [5.88, 6.85, 4.92], [9.86, 3.11, 2.97], [6.5, 1.58, 5.43], [11.73, 7.82, 11.84], [9.15, 9.51, 5.7], [7.97, 4.26, 5.47], [2.06, 8.55, 9.19], [1.04, 9.56, 2.26], [10.26, 8.8, 2.62], [2.61, 6.46, 5.23], [2.64, 9.16, 6.52], [11.48, 10.93, 4.64], [7.84, 3.96, 1.08], [2.36, 6.25, 10.57], [2.04, 3.98, 6.54], [9.69, 7.56, 9.24], [5.43, 8.7, 8.16], [8.52, 11.54, 3.91], [7.14, 8.84, 3.48], [4.97, 4.32, 5.82], [9.57, 1.5, 5.58], [11.03, 4.46, 5.31], [9.77, 6.75, 6.65], [6.11, 7.05, 1.74], [3.98, 5.41, 2.99], [2.61, 11.4, 4.24], [0.77, 1.76, 5.54], [3.63, 11.11, 1.27], [5.52, 10.24, 5.58], [6.98, 6.13, 7.81], [7.91, 8.96, 6.55], [5.49, 0.35, 3.26], [10.76, 5.48, 1.95], [3.82, 6.43, 7.93], [0.73, 6.47, 7.6], [5.14, 10.12, 1.19], [7.18, 3.88, 2.26], [3.86, 8.57, 3.4], [11.63, 3.2, 7.68], [1.52, 6.64, 2.19], [3.61, 2.47, 4.4], [8.69, 6.14, 3.64], [0.16, 7.82, 4.86], [1.19, 4.26, 3.53]], "H": [[2.05, 5.26, 10.9], [5.28, 4.56, 0.68], [11.07, 10.5, 0.4], [4.3, 1.81, 7.18], [2.56, 4.16, 1.03], [1.37, 0.37, 1.98], [5.2, 3.01, 1.88], [10.36, 3.35, 0.1], [7.81, 1.75, 3.0], [7.41, 5.28, 8.37], [4.14, 10.41, 10.44], [0.44, 10.53, 7.81], [7.34, 3.82, 0.12], [2.63, 11.17, 8.46], [2.05, 1.5, 8.22], [11.03, 3.14, 8.59], [7.93, 2.47, 7.66], [5.87, 0.92, 0.57], [6.78, 11.26, 7.92], [0.56, 5.16, 0.02]], "Si": [[8.0, 2.47, 6.17], [2.41, 8.28, 2.01], [5.6, 6.98, 8.82], [7.06, 6.96, 3.39], [6.54, 8.62, 5.24], [8.42, 7.42, 7.71], [11.02, 2.63, 5.97], [3.76, 8.33, 7.8], [5.27, 11.87, 1.49], [9.47, 5.48, 5.46], [4.88, 2.45, 5.98], [11.44, 9.26, 1.14], [0.9, 0.04, 4.9], [4.09, 6.88, 4.19], [8.78, 9.65, 3.58], [6.54, 11.62, 4.7], [1.58, 7.96, 10.94], [9.72, 3.99, 1.28], [2.18, 6.69, 8.8], [1.89, 3.14, 4.87], [6.41, 1.86, 3.6], [4.66, 4.03, 3.94], [11.8, 9.28, 3.71], [1.32, 2.43, 7.31], [0.16, 6.24, 0.95], [9.59, 6.96, 2.15], [3.94, 6.87, 11.48], [3.89, 9.95, 11.82], [11.31, 4.3, 3.44], [9.77, 11.32, 5.33], [10.6, 8.29, 6.01], [9.97, 7.54, 11.0], [2.35, 4.97, 2.26], [6.97, 7.1, 0.07], [6.47, 5.43, 6.08], [9.27, 1.41, 3.73], [4.81, 5.79, 1.35], [8.35, 4.3, 3.62], [1.53, 7.66, 6.15], [1.81, 9.99, 8.06], [6.39, 9.94, 7.32], [0.32, 4.79, 6.83], [3.65, 9.84, 4.97], [3.81, 0.77, 3.89], [1.14, 6.29, 4.02], [5.53, 8.78, 2.4], [2.1, 11.07, 2.35], [3.4, 5.27, 6.49], [11.02, 7.33, 7.98]]}}, "density": {"method": "It's an input.", "g_per_cm3": 1.92}, "pressure": {"method": "The static pressure at that density, in r²SCAN+rVV10 by our DFT code.", "known_error": "It was within 1.5 GPa of VASP's in 19 films. It depends on the quench, and isn't a prediction of a deposited film's stress.", "gpa": -4.2}, "thermal_conductivity": {"method": "Calculated by the harmonic theory of Allen and Feldman, in r²SCAN+rVV10 without spin, by our plane-wave PAW DFT code. That relaxed the cell's atoms again at its volume, to 0.003 eV/Å, and found its force constants by perturbation theory, at 500 eV and the k-point (¼, ¼, ¼). They were interpolated to 4×4×4 wavevectors, with the long-ranged forces of the Born charges. A mode's diffusivity sums its couplings to the others by the heat flux, and we gave that sum's delta function a Gaussian's standard deviation of 1.7 meV, which is four spacings of the lower half of the modes. The modes have Bose–Einstein statistics, and the structure is frozen at every temperature. Anharmonicity, the long free paths of sound waves, any electrons' heat and a film's interfaces are left out.", "known_error": "It failed its check, and can read far too low. For 17 films of silicon nitride, silicon and carbon at room temperature, it gave a median 0.7 of the measured value, and 0.4 to 1.0 for eight in ten. It told them apart no better than one constant does. Hydrogenated silicon came out at a third of the measured value, and a bulk diamond-like carbon at under a tenth. Three carbon films read 0.8 to 1.5 at room temperature, and 0.4 to 0.9 at 100 K.", "cautions": ["Some of these results are doubtful; see the notes after them."], "at_300_k_w_per_m_k": 0.763, "along_x_y_and_z_at_300_k_w_per_m_k": [1.08, 0.665, 0.547], "by_temperature_w_per_m_k": {"100 K": 0.331, "150 K": 0.496, "200 K": 0.616, "250 K": 0.701, "300 K": 0.763, "400 K": 0.844, "500 K": 0.891, "600 K": 0.919}, "notes_on_the_results": {"cautions": ["In this cell, halving or doubling the Gaussian changes the value at 100 K by 22%."]}}, "dielectric_response": {"method": "Perturbation theory in r²SCAN+rVV10 by our DFT code, on a shifted 2×2×2 mesh, with the ions' part from the harmonic modes at Γ. One soft mode can dominate that part in a cell.", "known_error": "These weren't checked against measurements, and defect levels in a quenched cell's gap can inflate them. In 16 cells the electronic constant was a median 7% above that of a method in VASP, and the static one 11%.", "electronic_dielectric_constant": 5.39, "static_dielectric_constant": 7.85, "mean_born_charges_e": {"C": -2.23, "H": -0.34, "Si": 2.32}}, "notes_on_the_results": {"remarks": ["The cells that count have small voids, as 4% of their volume lies over 2.5 Å from any atom."]}, "run_times": ["r²SCAN+rVV10 relaxation, perturbation theory with a field and Allen–Feldman sums in our DFT code (117 atoms): 916 s on 16 vCPUs (AMD EPYC)."]}